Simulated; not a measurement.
{"formula": "La2CuHfS5", "space_group": "Cmc2_1", "property": "Bader charges", "method": {"name": "r²SCAN, with Bader's analysis of the density", "program": "our DFT code", "known_error": "In our tests on over 100 crystals, our DFT code's and VASP's mean charges of an element differed by 0.01 e in the median, and by about 0.3 e at most, in perchlorates, where our DFT code's match a calculation with all the electrons."}, "notes": ["Sites are numbered by element in the order of the structure's list, and are given only where an element's atoms differ by 0.05 e or more.", "A Bader charge is not an oxidation state: in a salt it's usually smaller, and in an alloy it also counts how the atoms share the space.", "Our own script averages the atoms' charges, and gives any maximum of the density on a bond between two like atoms of a non-metal or metalloid to those atoms.", "Electrons between the atoms, as in an electride, count as an atom's unless the density has a maximum there.", "The values leave out spin–orbit coupling."], "values": {"mean_charges_e": {"La": 1.85, "Cu": 0.45, "Hf": 2.06, "S": -1.24}, "charges_of_unlike_sites_e": {"S1": -1.06, "S2": -1.32, "S3": -1.31, "S4": -1.32, "S5": -1.19}, "mean_basin_volumes_Å3": {"La": 20.5, "Cu": 12.5, "Hf": 13.0, "S": 24.5}}, "structure": {"cell": {"a": 3.875, "b": 16.635, "c": 11.738}, "sites": [["La", "4a", 0, 0.117, 0], ["La", "4a", 0, 0.1244, 0.3737], ["Cu", "4a", 0, 0.4384, 0.2576], ["Hf", "4a", 0, 0.1884, 0.6791], ["S", "4a", 0, 0.042, 0.6573], ["S", "4a", 0, 0.2964, 0.0301], ["S", "4a", 0, 0.3064, 0.3293], ["S", "4a", 0, 0.3464, 0.6845], ["S", "4a", 0, 0.4971, 0.9274]], "relaxed_in": "r²SCAN", "starting_structure": "a calculated one from the Alexandria database"}, "ground_state": {"method": "r²SCAN", "program": "our DFT code", "energy_above_hull_meV_per_atom": 76, "magnetic_order": "none"}, "run_times": {"this_property": ["Our DFT code, r²SCAN single point with Bader charges (18 atoms, 240 k-points): 63 s on 16 vCPUs (Intel Xeon)."]}}